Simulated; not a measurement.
{"formula": "InAl4S7", "space_group": "Pmn2_1", "property": "phonon spectrum", "method": {"name": "harmonic phonons by finite displacements in r²SCAN", "program": "The DFT code for the forces and phonopy 4.13 for the dynamical matrices, with our own scripts for the force constants, their interpolation and the sums", "known_error": "In our tests of r²SCAN on magnetic insulators, mostly with a U, the highest optical frequency at Γ, without any longitudinal shift, was typically 1% from the measured one and at worst 35% (17 crystals), and the entropy, which lacks the spins' part, up to 22% too low (4). Those tests had phonopy's usual interpolation, and not this one, which hasn't been tested against measurement. It's least sure for the softest sound waves, which it can make too stiff or too soft, and so for the displacements, above all in layers, chains or molecules."}, "notes": ["The force constants are from frozen waves at 8 distinct wavevectors, on a superlattice that is at least 12 Å across.", "The LO–TO splitting is from Born charges and ε∞ found by perturbation theory with PBEsol, on the crystal as relaxed in PBEsol, so the longitudinal modes and the highest frequency are less sure than the rest.", "The optical frequencies at Γ are without the shift of the longitudinal modes.", "The sums over the modes are given whether or not the crystal survives to each temperature, and leave out anharmonicity, thermal expansion and the spins' part.", "An instability between the calculated wavevectors could be missed, as could a weak one to a uniform strain.", "The Debye temperature is that of a Debye spectrum with the same mean frequency, and can lie far from the usual one, which rests on the sound waves.", "Wavevectors q are in the reciprocal axes of the conventional cell.", "The remaining notes are on the crystal's structure and ground state.", "r²SCAN can choose the wrong magnetic order, or give one to a crystal that really has none."], "caution": "The crystal's structure or ground state is in some doubt; see the notes after the results.", "structure": {"cell": {"a": 15.118, "b": 6.391, "c": 6.035}, "sites": [["In", "2a", 0, 0.0629, 0], ["Al", "4b", 0.1238, 0.3432, 0.4881], ["Al", "4b", 0.2446, 0.8214, 0.496], ["S", "2a", 0, 0.16, 0.5776], ["S", "4b", 0.1233, 0.6673, 0.6066], ["S", "4b", 0.126, 0.3202, 0.1105], ["S", "4b", 0.2448, 0.1621, 0.6153]], "relaxed_in": "r²SCAN", "starting_structure": "a calculated one from the Alexandria database"}, "values": {"has_imaginary_modes": false, "highest_frequency_cm-1": 545, "optical_frequencies_at_gamma_cm-1": [44, 52, 52, 56, 61, 65, 77, 86, 88, 90, 97, 105, 110, 112, 118, 136, 140, 145, 148, 151, 165, 171, 172, 178, 182, 182, 184, 184, 200, 200, 205, 206, 223, 230, 250, 252, 263, 277, 277, 316, 316, 344, 345, 347, 355, 392, 394, 395, 397, 404, 404, 406, 409, 411, 412, 415, 418, 422, 437, 439, 446, 488, 488, 492, 495, 496, 499, 502, 536], "highest_longitudinal_frequency_at_gamma_cm-1": 543, "frequencies_at_zone_boundary_cm-1": {"q = (1/2, 0, 0)": [24, 24, 30, 30, 46, 46, 59, 59, 72, 72, 79, 79, 100, 100, 111, 111, 113, 113, 141, 141, 145, 145, 155, 155, 172, 172, 177, 177, 183, 183, 197, 197, 203, 203, 211, 211, 241, 241, 262, 262, 277, 277, 316, 316, 344, 344, 351, 351, 391, 391, 398, 398, 404, 404, 406, 406, 413, 413, 418, 418, 437, 437, 447, 447, 488, 488, 492, 492, 498, 498, 536, 536], "q = (1/2, 0, 1/2)": [39, 39, 58, 58, 60, 60, 79, 79, 81, 81, 92, 92, 98, 98, 120, 120, 127, 127, 136, 136, 145, 145, 151, 151, 153, 153, 166, 166, 172, 172, 187, 187, 194, 194, 230, 230, 251, 251, 259, 259, 293, 293, 299, 299, 345, 345, 363, 363, 394, 394, 398, 398, 407, 407, 410, 410, 423, 423, 433, 433, 447, 447, 449, 449, 491, 491, 493, 493, 503, 503, 510, 510], "q = (0, 0, 1/2)": [40, 40, 55, 55, 61, 61, 75, 75, 81, 81, 93, 93, 102, 102, 117, 117, 127, 127, 140, 140, 143, 143, 150, 150, 154, 154, 166, 166, 172, 172, 188, 188, 194, 194, 229, 229, 251, 251, 261, 261, 292, 292, 298, 298, 350, 350, 359, 359, 395, 395, 398, 398, 405, 405, 416, 416, 418, 418, 435, 435, 446, 446, 451, 451, 491, 491, 492, 492, 502, 502, 511, 511], "q = (1/2, 1/2, 1/2)": [42, 42, 55, 55, 66, 66, 97, 97, 99, 99, 103, 103, 114, 114, 123, 123, 132, 132, 138, 138, 144, 144, 148, 148, 155, 155, 157, 157, 167, 167, 174, 174, 177, 177, 231, 231, 249, 249, 251, 251, 308, 308, 317, 317, 329, 329, 340, 340, 395, 395, 397, 397, 407, 407, 413, 413, 424, 424, 436, 436, 441, 441, 448, 448, 501, 501, 507, 507, 509, 509, 512, 512], "q = (1/2, 1/2, 0)": [42, 42, 45, 45, 54, 54, 80, 80, 92, 92, 94, 94, 103, 103, 110, 110, 125, 125, 135, 135, 138, 138, 143, 143, 160, 160, 164, 164, 178, 178, 197, 197, 201, 201, 214, 214, 247, 247, 260, 260, 276, 276, 300, 300, 336, 336, 360, 360, 391, 391, 397, 397, 403, 403, 408, 408, 412, 412, 420, 420, 427, 427, 453, 453, 492, 492, 500, 500, 508, 508, 535, 535], "q = (0, 1/2, 1/2)": [42, 42, 55, 55, 65, 65, 97, 97, 99, 99, 105, 105, 110, 110, 125, 125, 135, 135, 139, 139, 140, 140, 147, 147, 155, 155, 158, 158, 168, 168, 174, 174, 177, 177, 231, 231, 247, 247, 253, 253, 308, 308, 314, 314, 334, 334, 336, 336, 396, 396, 396, 396, 406, 406, 417, 417, 420, 420, 437, 437, 444, 444, 446, 446, 500, 500, 507, 507, 508, 508, 513, 513], "q = (0, 1/2, 0)": [44, 44, 47, 48, 50, 51, 65, 90, 92, 93, 94, 94, 102, 102, 113, 114, 115, 129, 131, 133, 140, 141, 145, 147, 154, 160, 166, 167, 175, 179, 196, 197, 197, 205, 211, 220, 240, 252, 259, 261, 272, 280, 299, 302, 330, 343, 357, 360, 391, 394, 395, 399, 401, 404, 406, 409, 409, 412, 417, 417, 433, 439, 441, 457, 488, 498, 499, 502, 507, 510, 521, 545]}, "dispersion_cm-1": {"(ζ, 0, 0)": {"ζ = 0": [0, 0, 0, 45, 52, 52, 56, 61, 65, 77, 87, 88, 90, 97, 109, 110, 112, 118, 136, 141, 145, 148, 151, 165, 171, 172, 178, 182, 182, 183, 184, 200, 202, 205, 206, 223, 230, 250, 257, 263, 277, 277, 316, 317, 344, 345, 347, 355, 393, 394, 395, 397, 404, 404, 406, 409, 411, 412, 415, 422, 437, 439, 442, 446, 488, 488, 492, 495, 496, 499, 529, 536], "ζ = 1/4*": [13, 15, 24, 38, 43, 56, 56, 63, 66, 76, 81, 83, 95, 102, 109, 109, 113, 117, 138, 141, 144, 147, 151, 163, 170, 172, 176, 181, 183, 183, 191, 200, 202, 205, 207, 218, 234, 247, 259, 263, 277, 277, 316, 317, 343, 346, 347, 354, 392, 392, 397, 397, 404, 405, 405, 408, 412, 412, 415, 421, 436, 438, 444, 447, 488, 488, 492, 494, 497, 499, 532, 537], "ζ = 1/2": [24, 24, 30, 30, 46, 46, 59, 59, 72, 72, 79, 79, 100, 100, 111, 111, 113, 113, 141, 141, 145, 145, 155, 155, 172, 172, 177, 177, 183, 183, 197, 197, 203, 203, 211, 211, 241, 241, 262, 262, 277, 277, 316, 316, 344, 344, 351, 351, 391, 391, 398, 398, 404, 404, 406, 406, 413, 413, 418, 418, 437, 437, 447, 447, 488, 488, 492, 492, 498, 498, 536, 536]}, "(0, ζ, 0)": {"ζ = 0": [0, 0, 0, 44, 52, 52, 56, 61, 66, 77, 86, 88, 90, 97, 105, 110, 112, 118, 136, 141, 145, 148, 151, 165, 171, 172, 178, 182, 182, 183, 184, 200, 201, 205, 206, 223, 231, 250, 252, 265, 277, 277, 315, 316, 344, 345, 347, 355, 392, 395, 397, 397, 404, 404, 407, 409, 411, 412, 415, 418, 423, 437, 446, 455, 488, 488, 492, 496, 499, 502, 514, 543], "ζ = 1/4*": [28, 28, 43, 50, 54, 54, 61, 69, 80, 86, 89, 93, 96, 107, 108, 108, 119, 120, 131, 135, 136, 146, 148, 158, 164, 167, 168, 172, 178, 185, 190, 191, 204, 206, 210, 227, 232, 253, 254, 264, 273, 278, 308, 310, 335, 344, 354, 358, 391, 395, 395, 400, 403, 404, 406, 408, 409, 412, 416, 419, 432, 437, 442, 456, 488, 493, 494, 499, 502, 514, 515, 541], "ζ = 1/2": [44, 44, 47, 48, 50, 51, 65, 90, 92, 93, 94, 94, 102, 102, 113, 114, 115, 129, 131, 133, 140, 141, 145, 147, 154, 160, 166, 167, 175, 179, 196, 197, 197, 205, 211, 220, 240, 252, 259, 261, 272, 280, 299, 302, 330, 343, 357, 360, 391, 394, 395, 399, 401, 404, 406, 409, 409, 412, 417, 417, 433, 439, 441, 457, 488, 498, 499, 502, 507, 510, 521, 545]}, "(0, 0, ζ)": {"ζ = 0": [0, 0, 0, 44, 52, 52, 56, 61, 65, 82, 86, 88, 91, 97, 105, 110, 112, 120, 136, 141, 145, 148, 151, 165, 171, 172, 178, 182, 182, 184, 187, 200, 200, 205, 206, 223, 230, 252, 252, 263, 277, 279, 315, 316, 345, 345, 347, 355, 392, 394, 395, 404, 404, 406, 409, 411, 411, 415, 418, 423, 428, 439, 446, 450, 488, 490, 492, 495, 496, 501, 502, 536], "ζ = 1/4*": [26, 34, 47, 55, 57, 59, 60, 68, 78, 84, 85, 96, 98, 98, 108, 109, 119, 121, 135, 135, 140, 146, 149, 155, 166, 168, 170, 175, 180, 181, 184, 194, 195, 199, 212, 236, 238, 254, 259, 260, 278, 284, 315, 318, 337, 342, 349, 363, 396, 399, 400, 401, 405, 407, 411, 412, 418, 419, 429, 429, 429, 438, 448, 452, 489, 490, 492, 495, 498, 502, 505, 524], "ζ = 1/2": [40, 40, 55, 55, 61, 61, 75, 75, 81, 81, 93, 93, 102, 102, 117, 117, 127, 127, 140, 140, 143, 143, 150, 150, 154, 154, 166, 166, 172, 172, 188, 188, 194, 194, 229, 229, 251, 251, 261, 261, 292, 292, 298, 298, 350, 350, 359, 359, 395, 395, 398, 398, 405, 405, 416, 416, 418, 418, 435, 435, 446, 446, 451, 451, 491, 491, 492, 492, 502, 502, 511, 511]}}, "density_of_states": {"bin_width_cm-1": 40, "percent_of_modes": [1, 9, 12, 12, 12, 4, 6, 5, 5, 4, 14, 4, 10, 1]}, "mean_frequency_cm-1": 262, "mean_frequency_by_element_cm-1": {"In": 85, "Al": 328, "S": 250}, "debye_temperature_of_the_mean_frequency_K": 502, "widest_gap_cm-1": 31, "branch_groups": [{"branches": 40, "range_cm-1": [0, 265], "kinetic_energy_percent": {"S": 62, "Al": 23, "In": 15}}, {"branches": 4, "range_cm-1": [272, 321], "kinetic_energy_percent": {"S": 81, "Al": 17}}, {"branches": 4, "range_cm-1": [329, 365], "kinetic_energy_percent": {"S": 88, "Al": 12}}, {"branches": 16, "range_cm-1": [390, 457], "kinetic_energy_percent": {"Al": 55, "S": 45}}, {"branches": 8, "range_cm-1": [488, 545], "kinetic_energy_percent": {"Al": 62, "S": 38}}], "zero_point_energy_meV_per_atom": 48.7, "vibrational_free_energy_meV_per_atom": {"50 K": 48, "100 K": 45, "200 K": 31, "298 K": 8, "600 K": -103, "1000 K": -307}, "vibrational_entropy_J_per_K_mol_atoms": {"50 K": 3.0, "100 K": 8.5, "200 K": 18.7, "298 K": 26.6, "600 K": 42.6, "1000 K": 55.0}, "isochoric_heat_capacity_J_per_K_mol_atoms": {"50 K": 5.3, "100 K": 11.1, "200 K": 18.2, "298 K": 21.3, "600 K": 23.9, "1000 K": 24.6}, "isochoric_specific_heat_at_298_K_J_per_g_K": 0.57, "mean_on_site_force_constant_N_per_m": {"In": 79, "Al": 207, "S": 153}, "rms_displacement_along_one_axis_at_298_K_Å": {"In": 0.143, "Al": 0.104, "S": 0.117}, "rms_displacement_along_one_axis_at_0_K_Å": {"In": 0.049, "Al": 0.053, "S": 0.056}, "rms_displacement_by_axis_at_298_K_Å": {"In": {"a": 0.133, "b": 0.155, "c": 0.14}, "Al": {"a": 0.104, "b": 0.105, "c": 0.102}, "S": {"a": 0.114, "b": 0.12, "c": 0.117}}}, "ground_state": {"method": "r²SCAN", "program": "dft", "energy_above_hull_meV_per_atom": 69, "magnetic_order": "antiferromagnetic"}, "notes_on_the_results": {"notes": ["For the interpolation, each force constant, apart from the dipoles' part, which is summed by Ewald's method, is shared among its pair's periodic images, with weights that fall as the seventh power of their distance, and the shares are then adjusted to meet Born and Huang's conditions of rotational invariance and zero stress. That leaves the modes at the superlattice's own wavevectors as they were calculated.", "The zone's boundary is listed only where a wave doubles the cell. The softest mode there has 47% of its kinetic energy on S, 31% on In and 22% on Al, and moves the atoms mostly along b.", "The forces are those of its calculated antiferromagnetic order at 0 K.", "The dispersion's lines are in the reciprocal axes of the conventional cell, and run from Γ up to the wave that doubles the primitive cell. A point with * is interpolated, which is least sure for the lowest branches, and can make a real mode imaginary, or an imaginary one real. At ζ = 0 the longitudinal modes have their shift for that direction.", "The remaining notes are on the crystal's structure and ground state.", "Where a spin is spread over several atoms, as here, the gap in r²SCAN was typically about half of HSE06's in our tests."]}, "run_times": {"this_property": ["r²SCAN single point, 170 runs (spin-polarised): from 23 s (48 atoms, 32 k-points) to 6.2 min (96 atoms, 16 k-points) on 16 vCPUs, summing to 5.2 h.", "PBEsol single point (48 atoms, 8 k-points, spin-polarised): 32 s on 4 vCPUs (Intel Xeon).", "PBEsol single point (48 atoms, 40 k-points, spin-polarised): 26 s on 16 vCPUs (Intel Xeon).", "PBEsol relaxation (48 atoms, 16 k-points, spin-polarised, 6 steps): 32 s on 16 vCPUs (Intel Xeon).", "PBEsol single point with band energies, 2 runs (48 atoms, 40 k-points, spin-polarised): 1.7 min (bands at 30 k-points) and 1.9 min (bands at 58 k-points) on 16 vCPUs (Intel Xeon).", "PBEsol DFPT permittivity and Born charges with their ground state (48 atoms, 40 k-points, further k-points of its own for the field's response, spin-polarised): 18 min on 16 vCPUs (Intel Xeon).", "phonopy, phonon spectrum and thermal properties from given force constants (24 atoms): 3 s on 4 vCPUs (AMD EPYC).", "phonopy, phonon spectrum and thermal properties from given force constants (24 atoms): 35 s on 1 vCPU (Intel Xeon).", "phonopy, phonon density of states from given force constants (24 atoms): 5 s on 1 vCPU (Intel Xeon).", "phonopy, phonon dispersion from given force constants (24 atoms): 1 s on 1 vCPU (Intel Xeon).", "Together these used 88 vCPU-hours."]}}